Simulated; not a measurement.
{"material": "Cu₁₀Sn₃ with Sb on 3 of 6 Sn sites", "family": "alloyed compounds of solder joints and wire bonds", "design": {"compound": "Cu10Sn3", "pad_additive": "none", "pad_percent": 30, "solder_additive": "Sb", "solder_percent": 50}, "formula": "Cu20Sn3Sb3", "started_from": "a measured structure of the plain compound (Brandon et al., Acta Crystallographica B 31, 774, 1975; Crystallography Open Database 2106488)", "space_group_of_that_start": "P6_3", "method": "r²SCAN, at 0 K, with the cell and atoms relaxed and without spin–orbit coupling", "check_against_measurements": {"summary": "For plain compounds the change of volume passed its check against diffraction, where differences between two missed by 1.6 percentage points (root mean square, 106 crystals), or 2.1 for those of Fe and Co (19). So did an additive's effect on it in alloys without Fe or Co, missing by 0.8 in 10 series. The heat was compared with calorimetry on 52 crystals, and on 11 additions, whose effects it missed by 3.7 kJ for each mole of atoms, against a bar of 2.5, and the energy above rivals is unchecked.", "properties": {"change of volume": {"bar": "missed, with an error in an additive's effect of 1.01 percentage points in alloys with Fe or Co, the only ones that missed, against a bar of 1 and 1.7 for predicting no change", "least_change_taken_as_resolved": "2.2 percentage points"}, "heat of reaction": {"bar": "missed, with an error in a change of 11 kJ for each mole of atoms, against a bar of 8 and 27 for predicting no change", "least_change_taken_as_resolved": "11.1 kJ/mol of atoms"}}}, "warnings": "The compound is in the lowest of the ordered structures that were tried, which isn't always the one that is known, and it may form only when hot or under pressure. Most measured compounds of Cu, Ni, Fe and Co give out more heat than is calculated, so a positive heat needn't mean that one doesn't form. The rivals are the elements and a list of binary compounds, calculated in the same way, with no solid solutions or ternary compounds. Phonons aren't tested.", "volume_change_on_forming_from_the_solid_elements_percent": -9.79, "heat_of_formation_kJ_per_mole_of_atoms": 5.97, "energy_above_its_rivals_kJ_per_mole_of_atoms": 7.13, "rivals_lowest_mixture_by_shares_of_the_atoms": {"Cu": 0.654, "Sb": 0.115, "CuSn": 0.231}, "largest_move_of_an_atom_on_relaxing_angstrom": 0.35, "largest_strain_of_the_cells_shape_percent": 1.2, "passes_the_test_of_stability": true, "test_of_stability": "On relaxing, no atom moves by over 0.6 Å and the cell's shape strains by at most 12%. The crystal also lies at most 5 kJ for each mole of atoms above its rivals, or, if the compound without additives already lies above its own rivals, at most 5 kJ more than that.", "volume_cubic_angstrom_per_atom": 14.097, "density_g_per_cm3": 9.026, "structure_before_relaxing": {"cell_angstrom": [[7.3337, 0.0, 0.0], [-3.6669, 6.3512, 0.0], [0.0, 0.0, 7.868]], "symbols": ["Cu", "Cu", "Cu", "Cu", "Cu", "Cu", "Cu", "Cu", "Cu", "Cu", "Cu", "Cu", "Cu", "Cu", "Cu", "Cu", "Cu", "Cu", "Cu", "Cu", "Sb", "Sn", "Sb", "Sn", "Sb", "Sn"], "fractional_positions": [[0.0, 0.0, 0.0], [0.0, 0.0, 0.5], [0.33333, 0.66667, 0.0677], [0.66667, 0.33333, 0.5677], [0.33333, 0.66667, 0.404], [0.66667, 0.33333, 0.904], [0.33333, 0.66667, 0.7327], [0.66667, 0.33333, 0.2327], [0.0179, 0.3528, 0.5622], [0.6651, 0.0179, 0.0622], [0.6472, 0.6651, 0.5622], [0.9821, 0.6472, 0.0622], [0.3349, 0.9821, 0.5622], [0.3528, 0.3349, 0.0622], [0.035, 0.3574, 0.8946], [0.6776, 0.035, 0.3946], [0.6426, 0.6776, 0.8946], [0.965, 0.6426, 0.3946], [0.3224, 0.965, 0.8946], [0.3574, 0.3224, 0.3946], [0.02, 0.32, 0.2277], [0.7, 0.02, 0.7277], [0.68, 0.7, 0.2277], [0.98, 0.68, 0.7277], [0.3, 0.98, 0.2277], [0.32, 0.3, 0.7277]]}, "structure_after_relaxing": {"cell_angstrom": [[7.2919, 0.0, 0.0], [-3.6459, 6.315, 0.0], [0.0, -0.0, 7.9596]], "symbols": ["Cu", "Cu", "Cu", "Cu", "Cu", "Cu", "Cu", "Cu", "Cu", "Cu", "Cu", "Cu", "Cu", "Cu", "Cu", "Cu", "Cu", "Cu", "Cu", "Cu", "Sb", "Sn", "Sb", "Sn", "Sb", "Sn"], "fractional_positions": [[-0.0, -0.0, -0.04412], [0.0, -0.0, 0.50681], [0.33333, 0.66667, 0.05087], [0.66667, 0.33333, 0.56261], [0.33333, 0.66667, 0.41174], [0.66667, 0.33333, 0.90032], [0.33333, 0.66667, 0.73127], [0.66667, 0.33333, 0.2315], [0.02791, 0.35956, 0.56574], [0.67684, 0.03405, 0.06186], [0.64044, 0.66834, 0.56574], [0.96595, 0.64278, 0.06186], [0.33166, 0.97209, 0.56574], [0.35722, 0.32316, 0.06186], [0.0279, 0.35961, 0.89691], [0.67687, 0.03406, 0.401], [0.64039, 0.66829, 0.89691], [0.96594, 0.64282, 0.401], [0.33171, 0.9721, 0.89691], [0.35718, 0.32313, 0.401], [0.02721, 0.32522, 0.23134], [0.70496, 0.02289, 0.73141], [0.67478, 0.702, 0.23134], [0.97711, 0.68206, 0.73141], [0.298, 0.97279, 0.23134], [0.31794, 0.29504, 0.73141]]}, "additives_sites": "One ordered arrangement, the lowest that the learned potential PET-MAD found on relaxing candidates. It also gave the starting volume.", "unused_percentage": "Where the design's additive is \"none\", nothing is added, and the percentage beside it has no effect.", "run_times": ["search of arrangements with the learned potential PET-MAD (26 atoms): 52 s on 16 vCPUs (Intel Xeon).", "r²SCAN relaxation of the cell, 2 runs (26 atoms): 322 to 424 s each on 16 vCPUs (AMD EPYC).", "r²SCAN bands in the DFT code (26 atoms): 80 s on 16 vCPUs (AMD EPYC)."]}